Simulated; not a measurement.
{"layers_of": "IrCp", "formula": "IrC5H5", "series": "Only the coverage changes.", "abbreviations": {"Cp": "cyclopentadienyl, C5H5"}, "face": "Ir(111)", "about": "Part of a network of reactions for the thermal atomic layer deposition of Ir on itself. The slab was cut from the crystal at rev-vdW-DF2's lattice (a = 3.859 Å), and is 11.1 Å thick, with its lowest 67% of atoms held. In rev-vdW-DF2's tests of this slab with Cl, CO and an adatom, a finer k-mesh than the energies' moved an energy of adsorption by up to 0.02 eV (1.0%), a wider cell (where the site was the same) by 0.05 eV (2.3%), and more held layers by 0.06 eV (2.9%), where the percentages are of those energies' mean size.", "method": "Plane-wave PAW DFT in our DFT code. rev-vdW-DF2 made the structures and vibrations, from starts that learned potentials proposed, and r²SCAN+rVV10, optB88-vdW and RPBE are single points on those structures. optB88-vdW is close kin to rev-vdW-DF2, so their agreement shows little. RPBE has no dispersion, so it binds large fragments too weakly, to the slab and to each other. A star marks what is adsorbed. Energies are electronic, with no zero-point energy unless they say so. PET-MAD ran with D3 dispersion. The slab is Ir150, with its lowest 100 atoms held, in a cell of 1.61 nm² by 32.5 Å, with a dipole correction. Its k-mesh is 2×2 shifted for structures and 3×3 shifted for energies, which are extrapolated from a Gaussian smearing of 0.2 eV. Each energy had a search for lower electronic states. rev-vdW-DF2's also tested for a magnet, and the other methods have spin only where it found one. Each layer is the lowest that was found with every copy whole and touching the slab, and with no atom of the slab over about 1.8 Å from its site. It has to repeat with the cell, so an order that doesn't fit is missed. Copies may not come within bonding distance, of about 1.25 single bonds, except by metal, Si or B atoms, or as bare P. Nothing here tests a layer against breaking up, or against a compound of the film. The cell holds only a few copies, and some counts can't pack evenly in it. So where the binding jumps, and by how much, depends on the cell as well as on the ligand. ", "known_errors": ["Against 9 binding energies of H, O and small molecules on Ru, Rh and Ir, derived from measurements, the mean absolute error was 0.33 eV (29% of the mean size) in rev-vdW-DF2, 0.49 (43%) in r²SCAN+rVV10, 0.33 (29%) in optB88-vdW and 0.29 (25%) in RPBE. In rev-vdW-DF2, all of them were too strong. RPBE's error is mostly that of NH₃ and two alkanes, which it binds too weakly or not at all. In rev-vdW-DF2, 7 differences between them of over 0.2 eV (0.61 on average) were 25% off, and 100% had the right sign. So rev-vdW-DF2 missed our pass mark (0.2 eV and 25%, with differences under 50% off and 85% right in sign). Trends between faces are barely tested. No measured case had a halogen, a precursor or a large ligand, or was on Mo or a compound.", "Against the 7 densest layers seen in vacuum on Ru and Rh, the mean absolute error was 0.10 of a layer (17% of the mean size) in rev-vdW-DF2, 0.14 (23%) in r²SCAN+rVV10, 0.10 (17%) in optB88-vdW and 0.08 (14%) in RPBE. Ours end where one more molecule binds by under 30 kT, partly at assumed temperatures, and Cl's and Br's were 56% and 31% too dense in rev-vdW-DF2, though slow sticking may limit the measured ones. Against 2 measured falls of binding with coverage on Ru, the mean absolute error was 0.18 eV (41% of the mean size) in rev-vdW-DF2, 0.15 (34%) in r²SCAN+rVV10, 0.18 (40%) in optB88-vdW and 0.07 (16%) in RPBE. So rev-vdW-DF2 met our pass mark (20% in the layers, and 0.2 eV and 50% in the falls). No measured case was of a large ligand, or on Mo or a compound.", "For 42 random fragments and faces, a search twice as long from another seed differed by 0.010 eV a copy on average over 216 counts (4% of their mean change with coverage), and 0.24 at worst, where no atom of the slab had moved by over 0.8 Å. Where one had, it was 0.037 eV a copy on average over 69 counts (11% of their mean change with coverage), and 0.23 at worst.", "In 54 random cases with no spin in the narrower cells, VASP's r²SCAN+rVV10 gave the changes in a copy's mean energy with coverage within 0.011 eV of this program's on average (2.4% of their mean size), and 0.05 eV at worst."], "search": "At each count the learned potential PET-MAD began 64 to 112 relaxations, of ordered and random arrangements and of changes to the lowest. Another learned potential also ranked the lowest, with short anneals. DFT relaxed up to 4 of each count, and a lower one may exist.", "reaction": "Ir(solid) + 5 CH4(g) → Ir(Cp)* + 7.5 H2(g)", "how_to_read": "A further copy's energy is the mean for those added since the row before. Structures have z from the clean slab's highest atom, and leave out H. Distances between copies leave out H.", "clean_face_in_rev-vdW-DF2": {"sides_Å": [[13.64, 0.0], [-6.82, 11.82]], "repeats_of_its_smallest_cell": 25, "work_function_eV": 5.75, "highest_atoms_Å": "Ir 0.00 0.00 -2.18; Ir -1.36 2.36 -2.18; Ir -2.73 4.72 -2.18; Ir -4.09 7.09 -2.18; Ir -5.45 9.45 -2.18; Ir 2.73 0.00 -2.18; Ir 1.37 2.36 -2.18; Ir 0.00 4.72 -2.18; Ir -1.36 7.09 -2.18; Ir -2.73 9.45 -2.18; Ir 5.46 0.00 -2.18; Ir 4.10 2.36 -2.18; Ir 2.73 4.72 -2.18; Ir 1.37 7.09 -2.18; Ir 0.00 9.45 -2.18; Ir 8.19 0.00 -2.18; Ir 6.82 2.36 -2.18; Ir 5.46 4.72 -2.18; Ir 4.10 7.09 -2.18; Ir 2.73 9.45 -2.18; Ir 10.92 0.00 -2.18; Ir 9.55 2.36 -2.18; Ir 8.19 4.72 -2.18; Ir 6.82 7.09 -2.18; Ir 5.46 9.45 -2.18; Ir 0.00 1.57 0.00; Ir -1.36 3.94 0.00; Ir -2.73 6.30 0.00; Ir -4.09 8.66 0.00; Ir -5.46 11.03 0.00; Ir 2.73 1.57 0.00; Ir 1.37 3.94 0.00; Ir 0.00 6.30 0.00; Ir -1.36 8.66 0.00; Ir -2.73 11.03 0.00; Ir 5.46 1.57 0.00; Ir 4.09 3.94 0.00; Ir 2.73 6.30 0.00; Ir 1.37 8.66 0.00; Ir 0.00 11.03 0.00; Ir 8.19 1.57 0.00; Ir 6.82 3.94 0.00; Ir 5.46 6.30 0.00; Ir 4.09 8.66 0.00; Ir 2.73 11.03 0.00; Ir 10.92 1.57 0.00; Ir 9.55 3.94 0.00; Ir 8.19 6.30 0.00; Ir 6.82 8.66 0.00; Ir 5.46 11.03 0.00"}, "layers": [{"copies": 1, "per_nm²": 0.6, "each_further_copy_eV": {"rev-vdW-DF2": 4.85, "r²SCAN+rVV10": 5.34, "optB88-vdW": 4.82, "RPBE": 6.0, "range": "1.18 eV, 22% of their mean size (0.52 eV without RPBE)", "signs": "agree"}, "in_rev-vdW-DF2": {"copies_by_their_bonds": {"Ir to 3 Ir": 1}, "bonds_to_the_slab_Å": {"Ir–Ir": "2.54"}, "mean_bader_charge_e": 0.32, "work_function_eV": 4.81, "largest_move_of_a_slab_atom_Å": 0.11, "structure_Å": "Ir -1.36 7.09 1.96; C -2.46 7.69 3.82; C -2.27 6.27 3.81; C -0.86 6.00 3.84; C -0.17 7.26 3.84; C -1.16 8.30 3.81"}}, {"copies": 2, "per_nm²": 1.2, "each_further_copy_eV": {"rev-vdW-DF2": 5.06, "r²SCAN+rVV10": 5.56, "optB88-vdW": 5.01, "RPBE": 6.21, "range": "1.20 eV, 22% of their mean size (0.55 eV without RPBE)", "signs": "agree"}, "mean_of_all_copies_eV": {"rev-vdW-DF2": 4.95, "r²SCAN+rVV10": 5.45, "optB88-vdW": 4.91, "RPBE": 6.11}, "in_rev-vdW-DF2": {"copies_by_their_bonds": {"Ir to 3 Ir": 2}, "bonds_to_the_slab_Å": {"Ir–Ir": "2.54 to 2.55"}, "to_the_nearest_other_copy_Å": "5.02", "mean_bader_charge_e": 0.24, "work_function_eV": 4.3, "largest_move_of_a_slab_atom_Å": 0.11, "structure_Å": "Ir -1.37 7.09 1.98; C -0.19 6.90 3.85; C -0.84 8.18 3.84; C -2.26 7.95 3.84; C -2.48 6.53 3.82; C -1.20 5.88 3.85; Ir 4.09 2.37 1.97; C 4.41 3.54 3.83; C 3.05 3.07 3.82; C 3.08 1.63 3.81; C 4.46 1.22 3.84; C 5.28 2.40 3.85"}}, {"copies": 3, "per_nm²": 1.9, "each_further_copy_eV": {"rev-vdW-DF2": 5.17, "r²SCAN+rVV10": 5.69, "optB88-vdW": 5.1, "RPBE": 6.34, "range": "1.24 eV, 22% of their mean size (0.59 eV without RPBE)", "signs": "agree"}, "mean_of_all_copies_eV": {"rev-vdW-DF2": 5.03, "r²SCAN+rVV10": 5.53, "optB88-vdW": 4.98, "RPBE": 6.18}, "in_rev-vdW-DF2": {"copies_by_their_bonds": {"Ir to 3 Ir": 3}, "bonds_to_the_slab_Å": {"Ir–Ir": "2.54 to 2.56"}, "to_the_nearest_other_copy_Å": "4.83 to 5.03", "mean_bader_charge_e": 0.19, "work_function_eV": 4.01, "largest_move_of_a_slab_atom_Å": 0.09, "structure_Å": "Ir -1.36 7.09 1.99; C -1.90 8.19 3.84; C -2.57 6.92 3.84; C -1.57 5.89 3.85; C -0.28 6.52 3.84; C -0.48 7.94 3.85; Ir 10.92 -0.01 1.99; C 10.67 -1.21 3.85; C 9.71 -0.14 3.84; C 10.43 1.10 3.85; C 11.84 0.81 3.85; C 11.98 -0.62 3.83; Ir 5.46 4.73 1.99; C 5.78 5.90 3.84; C 4.43 5.42 3.84; C 4.47 3.98 3.83; C 5.85 3.58 3.86; C 6.66 4.77 3.86"}}, {"copies": 4, "per_nm²": 2.5, "each_further_copy_eV": {"rev-vdW-DF2": 5.32, "r²SCAN+rVV10": 5.84, "optB88-vdW": 5.21, "RPBE": 6.81, "range": "1.60 eV, 28% of their mean size (0.63 eV without RPBE)", "signs": "agree"}, "mean_of_all_copies_eV": {"rev-vdW-DF2": 5.1, "r²SCAN+rVV10": 5.61, "optB88-vdW": 5.03, "RPBE": 6.34}, "in_rev-vdW-DF2": {"copies_by_their_bonds": {"Ir to 3 Ir": 4}, "bonds_to_the_slab_Å": {"Ir–Ir": "2.53 to 2.60"}, "to_the_nearest_other_copy_Å": "3.68 to 3.77", "mean_bader_charge_e": 0.15, "work_function_eV": 3.9, "largest_move_of_a_slab_atom_Å": 0.1, "structure_Å": "Ir 5.51 4.80 2.02; C 6.54 5.88 3.65; C 5.14 6.18 3.70; C 4.43 4.96 3.96; C 5.39 3.91 4.07; C 6.70 4.47 3.87; Ir 10.84 0.00 2.01; C 10.48 -1.23 3.83; C 9.39 -0.31 3.66; C 9.91 1.02 3.75; C 11.33 0.93 3.98; C 11.68 -0.46 4.01; Ir -1.32 6.99 2.01; C -1.01 7.96 3.99; C -2.28 7.29 4.01; C -2.05 5.89 3.80; C -0.63 5.69 3.67; C 0.01 6.97 3.79; Ir 2.72 0.01 1.98; C 3.91 0.40 3.83; C 3.38 -0.94 3.88; C 1.95 -0.85 3.88; C 1.59 0.54 3.83; C 2.80 1.31 3.77"}}, {"copies": 5, "per_nm²": 3.1, "each_further_copy_eV": {"rev-vdW-DF2": 5.3, "r²SCAN+rVV10": 5.73, "optB88-vdW": 5.28, "RPBE": 7.87, "range": "2.59 eV, 43% of their mean size (0.45 eV without RPBE)", "signs": "agree"}, "mean_of_all_copies_eV": {"rev-vdW-DF2": 5.14, "r²SCAN+rVV10": 5.63, "optB88-vdW": 5.08, "RPBE": 6.64}, "in_rev-vdW-DF2": {"copies_by_their_bonds": {"Ir to 3 Ir": 5}, "bonds_to_the_slab_Å": {"Ir–Ir": "2.51 to 2.79"}, "to_the_nearest_other_copy_Å": "2.71 to 3.80", "contacts_of_bonding_length_between_copies": {"Ir–Ir": 3}, "mean_bader_charge_e": 0.12, "work_function_eV": 3.53, "largest_move_of_a_slab_atom_Å": 0.15, "structure_Å": "Ir 2.65 7.88 2.28; C 0.55 8.01 3.19; C 1.42 7.37 4.12; C 2.46 8.30 4.46; C 2.22 9.52 3.75; C 1.04 9.34 2.97; Ir 5.39 7.93 2.29; C 7.07 7.53 3.70; C 7.40 8.68 2.91; C 6.43 9.71 3.18; C 5.53 9.21 4.16; C 5.90 7.86 4.46; Ir -3.91 11.61 2.07; C -2.58 12.27 3.74; C -3.94 12.52 4.13; C -4.62 11.26 4.19; C -3.68 10.23 3.83; C -2.43 10.86 3.54; Ir 4.08 5.55 2.29; C 3.68 3.45 2.93; C 2.88 4.34 3.71; C 3.78 5.17 4.46; C 5.12 4.78 4.15; C 5.06 3.73 3.19; Ir 9.58 2.37 2.01; C 10.99 2.79 3.69; C 9.87 3.68 3.79; C 8.69 2.91 4.00; C 9.06 1.52 4.00; C 10.48 1.45 3.81"}}, {"copies": 6, "per_nm²": 3.7, "each_further_copy_eV": {"rev-vdW-DF2": 5.97, "r²SCAN+rVV10": 6.45, "optB88-vdW": 5.89, "RPBE": 8.33, "range": "2.44 eV, 37% of their mean size (0.56 eV without RPBE)", "signs": "agree"}, "mean_of_all_copies_eV": {"rev-vdW-DF2": 5.28, "r²SCAN+rVV10": 5.77, "optB88-vdW": 5.22, "RPBE": 6.93}, "in_rev-vdW-DF2": {"copies_by_their_bonds": {"Ir to 3 Ir": 5, "Ir to 2 Ir": 1}, "bonds_to_the_slab_Å": {"Ir–Ir": "2.47 to 2.84"}, "to_the_nearest_other_copy_Å": "2.67 to 3.15", "contacts_of_bonding_length_between_copies": {"Ir–Ir": 4}, "mean_bader_charge_e": 0.1, "work_function_eV": 3.32, "largest_move_of_a_slab_atom_Å": 0.18, "structure_Å": "Ir 6.83 2.36 2.17; C 5.24 2.02 3.81; C 6.44 2.46 4.42; C 7.48 1.51 4.09; C 6.90 0.49 3.28; C 5.51 0.81 3.11; Ir 0.09 7.80 2.34; C -1.94 8.26 3.16; C -1.34 7.32 4.05; C -0.15 7.92 4.57; C -0.05 9.25 4.05; C -1.15 9.45 3.17; Ir 2.81 7.80 2.30; C 4.64 9.02 2.82; C 3.51 9.54 3.53; C 3.06 8.52 4.43; C 3.89 7.37 4.25; C 4.85 7.66 3.24; Ir 8.35 4.57 2.15; C 8.05 5.62 4.22; C 8.81 6.40 3.29; C 10.02 5.67 2.98; C 9.98 4.42 3.68; C 8.77 4.41 4.44; Ir -4.86 10.04 2.11; C -4.61 9.47 4.34; C -3.99 10.73 4.06; C -5.01 11.65 3.62; C -6.25 10.94 3.57; C -5.98 9.58 3.98; Ir 1.42 5.44 2.28; C 0.66 3.46 3.16; C 0.40 4.48 4.10; C 1.66 5.08 4.46; C 2.70 4.39 3.76; C 2.08 3.39 2.96"}}, {"copies": 7, "per_nm²": 4.3, "each_further_copy_eV": {"rev-vdW-DF2": 5.8, "r²SCAN+rVV10": 6.21, "optB88-vdW": 5.76, "RPBE": 8.32, "range": "2.56 eV, 39% of their mean size (0.45 eV without RPBE)", "signs": "agree"}, "mean_of_all_copies_eV": {"rev-vdW-DF2": 5.35, "r²SCAN+rVV10": 5.83, "optB88-vdW": 5.3, "RPBE": 7.12}, "in_rev-vdW-DF2": {"copies_by_their_bonds": {"Ir to 3 Ir": 7}, "bonds_to_the_slab_Å": {"Ir–Ir": "2.48 to 2.83"}, "to_the_nearest_other_copy_Å": "2.71 to 3.07", "contacts_of_bonding_length_between_copies": {"Ir–Ir": 6}, "mean_bader_charge_e": 0.08, "work_function_eV": 3.21, "largest_move_of_a_slab_atom_Å": 0.15, "structure_Å": "Ir 0.17 8.05 2.32; C -1.59 9.26 3.01; C -1.47 8.15 3.91; C -0.19 8.25 4.55; C 0.47 9.42 4.06; C -0.39 10.05 3.11; Ir 2.88 7.70 2.31; C 4.89 7.19 3.10; C 4.84 8.62 2.99; C 3.82 9.10 3.87; C 3.25 7.96 4.53; C 3.92 6.79 4.06; Ir -4.46 11.66 2.12; C -3.72 11.14 4.22; C -4.37 12.41 4.30; C -5.73 12.23 3.90; C -5.92 10.85 3.58; C -4.67 10.17 3.78; Ir 1.22 5.55 2.31; C -0.20 4.06 3.12; C -0.08 5.10 4.08; C 1.27 5.13 4.53; C 1.99 4.09 3.87; C 1.08 3.42 2.99; Ir 6.83 2.57 2.30; C 5.30 1.23 3.23; C 6.32 1.39 4.21; C 6.42 2.79 4.49; C 5.43 3.49 3.73; C 4.72 2.52 2.96; Ir 8.44 4.78 2.29; C 8.09 6.83 3.25; C 7.72 5.86 4.22; C 8.87 5.03 4.46; C 9.96 5.53 3.67; C 9.48 6.65 2.93; Ir 9.53 2.24 2.29; C 11.51 1.53 3.19; C 10.87 2.34 4.17; C 9.60 1.75 4.47; C 9.47 0.55 3.70; C 10.65 0.41 2.92"}}, {"copies": 8, "per_nm²": 5.0, "each_further_copy_eV": {"rev-vdW-DF2": 9.73, "r²SCAN+rVV10": 10.63, "optB88-vdW": 9.48, "RPBE": 11.56, "range": "2.08 eV, 20% of their mean size (1.15 eV without RPBE)", "signs": "agree"}, "mean_of_all_copies_eV": {"rev-vdW-DF2": 5.9, "r²SCAN+rVV10": 6.43, "optB88-vdW": 5.82, "RPBE": 7.68}, "in_rev-vdW-DF2": {"copies_by_their_bonds": {"Ir to 3 Ir": 7, "C to 1 Ir; Ir to 3 Ir": 1}, "bonds_to_the_slab_Å": {"C–Ir": "2.11", "Ir–Ir": "2.51 to 2.89"}, "to_the_nearest_other_copy_Å": "2.52 to 2.90", "contacts_of_bonding_length_between_copies": {"Ir–Ir": 5}, "mean_bader_charge_e": 0.03, "work_function_eV": 3.95, "largest_move_of_a_slab_atom_Å": 0.18, "structure_Å": "Ir 10.85 -1.73 2.25; C 9.67 -0.52 3.70; C 10.36 -1.51 4.47; C 11.76 -1.31 4.32; C 11.96 -0.22 3.42; C 10.66 0.30 3.07; Ir 8.60 9.53 2.15; C 8.06 7.53 2.96; C 9.43 7.79 3.26; C 9.49 8.93 4.13; C 8.15 9.40 4.34; C 7.27 8.56 3.56; Ir 2.62 2.89 2.21; C 0.95 4.00 3.08; C 0.56 2.62 3.00; C 1.41 1.87 3.86; C 2.34 2.78 4.46; C 2.03 4.10 4.01; Ir 1.39 7.31 2.15; C -0.80 7.22 2.70; C 0.04 7.24 3.86; C 0.73 8.49 3.85; C 0.31 9.16 2.66; C -1.01 8.62 2.17; Ir 5.30 3.04 2.23; C 6.98 2.31 3.45; C 5.89 2.44 4.35; C 5.48 3.82 4.36; C 6.33 4.53 3.46; C 7.29 3.60 2.92; Ir 3.91 7.49 2.24; C 5.06 7.49 6.43; C 5.39 7.06 5.17; C 4.17 6.84 4.38; C 3.09 7.05 5.35; C 3.62 7.47 6.55; Ir -3.87 11.78 2.06; C -2.82 11.79 3.95; C -1.51 11.14 4.04; C -1.31 10.69 5.32; C -2.47 11.04 6.12; C -3.37 11.70 5.32; Ir -2.78 4.33 2.22; C -1.67 4.41 4.32; C -2.23 3.14 4.04; C -3.65 3.29 3.96; C -3.96 4.67 4.15; C -2.72 5.35 4.35"}}, {"copies": 9, "per_nm²": 5.6, "each_further_copy_eV": {"rev-vdW-DF2": 8.69, "r²SCAN+rVV10": 9.58, "optB88-vdW": 8.6, "RPBE": 11.1, "range": "2.50 eV, 26% of their mean size (0.98 eV without RPBE)", "signs": "agree"}, "mean_of_all_copies_eV": {"rev-vdW-DF2": 6.21, "r²SCAN+rVV10": 6.78, "optB88-vdW": 6.13, "RPBE": 8.06}, "in_rev-vdW-DF2": {"copies_by_their_bonds": {"Ir to 3 Ir": 6, "C to 1 Ir; Ir to 3 Ir": 2, "C to 1 Ir (×2); Ir to 3 Ir": 1}, "bonds_to_the_slab_Å": {"C–Ir": "2.10 to 2.30", "Ir–Ir": "2.51 to 2.91"}, "to_the_nearest_other_copy_Å": "2.12 to 2.64", "contacts_of_bonding_length_between_copies": {"Ir–Ir": 7, "C–Ir": 2}, "mean_bader_charge_e": -0.02, "work_function_eV": 4.33, "largest_move_of_a_slab_atom_Å": 0.29, "structure_Å": "Ir -0.14 8.04 2.19; C -3.00 7.18 5.09; C -2.83 7.27 3.74; C -1.54 6.68 3.36; C -1.02 6.14 4.63; C -1.86 6.47 5.65; Ir 3.99 2.62 2.14; C 3.62 3.33 5.21; C 3.21 2.35 6.08; C 3.87 1.12 5.71; C 4.70 1.36 4.65; C 4.54 2.76 4.22; Ir 3.67 11.71 2.28; C 4.09 10.85 5.31; C 4.44 11.90 4.34; C 4.07 13.15 5.04; C 3.47 12.84 6.24; C 3.49 11.40 6.40; Ir 7.08 7.12 2.18; C 6.35 7.55 5.35; C 7.14 6.74 4.39; C 6.88 5.36 4.87; C 6.04 5.37 5.94; C 5.69 6.74 6.24; Ir 9.48 2.09 2.12; C 7.46 2.71 2.83; C 8.45 2.76 3.86; C 9.38 3.77 3.41; C 8.80 4.51 2.28; C 7.38 4.01 2.09; Ir 2.58 7.66 2.23; C 4.17 6.48 3.12; C 4.21 7.82 3.65; C 3.00 8.00 4.40; C 2.22 6.82 4.30; C 2.93 5.88 3.49; Ir 1.71 10.15 2.14; C 0.36 11.32 3.21; C 0.57 10.25 4.14; C -0.50 9.28 3.97; C -1.30 9.70 2.84; C -0.82 11.04 2.34; Ir 1.48 2.54 2.13; C -0.70 2.30 2.68; C 0.15 2.29 3.84; C 0.78 3.56 3.90; C 0.31 4.29 2.75; C -0.98 3.71 2.22; Ir -5.43 9.42 2.20; C -4.15 10.26 4.03; C -5.31 9.63 4.52; C -6.46 10.27 3.97; C -5.99 11.29 3.08; C -4.54 11.27 3.12"}}], "denser_layers": "With 10 copies PET-MAD's relaxations left no such layer: two copies came within bonding distance (33 starts); a copy broke up (23 starts); a copy rose out of contact with the slab (8 starts). DFT didn't try that count. Beyond 7 in the cell further copies bind over 3.5 eV more weakly than a lone one in rev-vdW-DF2, so those rows are forced packings. A real layer may saturate well before that.", "unevenness": "In rev-vdW-DF2 these counts lie above patches of a thinner and a denser layer: 8 (0.52 eV a cell). Either the copies gather into islands, or the cell or the search missed a lower arrangement.", "lower_structures": ["In rev-vdW-DF2, with 8 in the cell, a start in which a copy broke up ended 1.05 eV a cell lower, so that layer is at best metastable."], "whether_the_methods_agree_on_further_copies": {"margin_eV": 0.05, "on_each_member's_sign": {"agree": 9, "disagree": 0}, "on_each_pair's_order": {"agree": 33, "disagree": 1, "too_close_to_tell": 2}}, "run_times": ["a search for a fragment's layers with the learned potential PET-MAD (260 atoms): 9,667 s on 16 vCPUs (AMD EPYC).", "anneals by molecular dynamics, and relaxations with a learned potential, and not DFT, 9 runs (161 to 249 atoms): 116 to 146 s each on one shared H100.", "relaxations with a learned potential, and not DFT, 9 runs (161 to 249 atoms): 2 to 4 s each on one shared H100.", "rev-vdW-DF2 relaxation of a slab in our DFT code, 24 runs (150 to 216 atoms): 177 to 2,986 s each on 16 vCPUs (AMD EPYC).", "a run of our DFT code that needed more memory, 5 runs (150 to 194 atoms): 257 to 364 s each on 16 vCPUs (AMD EPYC).", "rev-vdW-DF2 single point on a slab in our DFT code, with a search for lower electronic states, 10 runs (150 to 249 atoms): 750 to 1,119 s each on 32 vCPUs (AMD EPYC).", "r²SCAN+rVV10 single point on a slab in our DFT code, with a search for lower electronic states, 5 runs (150 to 194 atoms): 796 to 1,118 s each on 16 vCPUs (AMD EPYC, Intel Xeon).", "optB88-vdW single point on a slab in our DFT code, with a search for lower electronic states, 5 runs (150 to 194 atoms): 234 to 427 s each on 16 vCPUs (AMD EPYC).", "RPBE single point on a slab in our DFT code, with a search for lower electronic states, 5 runs (150 to 194 atoms): 158 to 290 s each on 16 vCPUs (AMD EPYC).", "rev-vdW-DF2 single point on a slab in our DFT code, with a search for lower electronic states (150 atoms): 92 s on 16 vCPUs (AMD EPYC).", "r²SCAN+rVV10 single point on a slab in our DFT code, with a search for lower electronic states, 5 runs (205 to 249 atoms): 511 to 595 s each on 32 vCPUs (AMD EPYC).", "optB88-vdW single point on a slab in our DFT code, with a search for lower electronic states, 5 runs (205 to 249 atoms): 165 to 279 s each on 32 vCPUs (AMD EPYC).", "RPBE single point on a slab in our DFT code, with a search for lower electronic states, 5 runs (205 to 249 atoms): 121 to 189 s each on 32 vCPUs (AMD EPYC).", "rev-vdW-DF2 relaxation of a slab in our DFT code, 9 runs (227 to 249 atoms): 334 to 987 s each on 32 vCPUs (AMD EPYC)."]}